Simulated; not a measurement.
{"formula": "C19H14FN3O3", "space_group": "P-1", "property": "Bader charges", "method": {"name": "r²SCAN+rVV10, with Bader's analysis of the density", "program": "our DFT code", "known_error": "In our tests on over 100 crystals, our DFT code's and VASP's mean charges of an element differed by 0.01 e in the median, and by about 0.3 e at most, in perchlorates, where our DFT code's match a calculation with all the electrons."}, "notes": ["Sites are numbered by element in the order of the structure's list, and are given only where an element's atoms differ by 0.05 e or more.", "A Bader charge is not an oxidation state: in a salt it's usually smaller, and in an alloy it also counts how the atoms share the space.", "Our own script averages the atoms' charges, and gives any maximum of the density on a bond between two like atoms of a non-metal or metalloid to those atoms.", "The remaining notes are on the crystal's structure and ground state.", "In a crystal of molecules, the gap in r²SCAN+rVV10 was typically 35 to 45% narrower than by G₀W₀ in our tests."], "values": {"mean_charges_e": {"C": 0.21, "H": 0.1, "O": -0.78, "N": -0.8, "F": -0.7}, "charges_of_unlike_sites_e": {"C1": 0.11, "C2": 0.48, "C3": 0.17, "C4": 0.01, "C5": -0.02, "C6": 0.46, "C7": 0.02, "C8": -0.03, "C9": 1.22, "C10": -0.03, "C11": -0.03, "C12": 0.93, "C13": 0.45, "C14": -0.03, "C15": -0.02, "C16": -0.03, "C17": 0.0, "C18": -0.03, "C19": 0.34, "H1": 0.07, "H2": 0.09, "H3": 0.06, "H4": 0.07, "H5": 0.04, "H6": 0.06, "H7": 0.07, "H8": 0.08, "H9": 0.07, "H10": 0.53, "H11": 0.09, "H12": 0.08, "H13": 0.07, "H14": 0.07, "O1": -1.17, "O2": -0.56, "O3": -0.6, "N1": 0.17, "N2": -1.29, "N3": -1.27}, "mean_basin_volumes_Å3": {"C": 9.9, "H": 6.1, "O": 14.7, "N": 14.0, "F": 16.3}}, "structure": {"cell": {"a": 7.484, "b": 8.464, "c": 12.895, "alpha": 82.02, "beta": 74.95, "gamma": 80.62}, "sites": [["C", "2i", 0.0346, 0.4737, 0.3171], ["C", "2i", 0.0413, 0.2264, 0.7108], ["C", "2i", 0.0853, 0.3739, 0.7123], ["C", "2i", 0.1429, 0.0731, 0.7438], ["C", "2i", 0.1415, 0.3939, 0.2153], ["C", "2i", 0.1604, 0.514, 0.381], ["C", "2i", 0.1681, 0.2268, 0.2173], ["C", "2i", 0.1757, 0.0436, 0.8469], ["C", "2i", 0.2002, 0.6707, 0.3775], ["C", "2i", 0.2106, 0.4871, 0.1196], ["C", "2i", 0.2101, 0.9573, 0.6708], ["C", "2i", 0.2489, 0.389, 0.7431], ["C", "2i", 0.2616, 0.1585, 0.1235], ["C", "2i", 0.2789, 0.9001, 0.8757], ["C", "2i", 0.3018, 0.4147, 0.0264], ["C", "2i", 0.3157, 0.8153, 0.6994], ["C", "2i", 0.3287, 0.2482, 0.0271], ["C", "2i", 0.3511, 0.7871, 0.8016], ["C", "2i", 0.375, 0.8799, 0.3963], ["H", "2i", 0.0559, 0.6105, 0.6315], ["H", "2i", 0.1179, 0.1512, 0.2904], ["H", "2i", 0.1195, 0.1324, 0.9041], ["H", "2i", 0.183, -0.0175, 0.5912], ["H", "2i", 0.1916, 0.6173, 0.117], ["H", "2i", 0.2554, 0.9717, 0.4173], ["H", "2i", 0.3044, 0.8774, 0.9557], ["H", "2i", 0.3525, 0.4871, 0.9517], ["H", "2i", 0.3721, 0.7266, 0.6421], ["H", "2i", 0.4034, 0.6295, 0.4534], ["H", "2i", 0.4008, 0.19, 0.9552], ["H", "2i", 0.4353, 0.6766, 0.8228], ["H", "2i", 0.4412, 0.903, 0.3105], ["H", "2i", 0.4747, 0.8856, 0.4433], ["O", "2i", 0.1094, 0.7942, 0.325], ["O", "2i", 0.1933, 0.2524, 0.4491], ["O", "2i", 0.3569, 0.4143, 0.4909], ["N", "2i", 0.2403, 0.3892, 0.4417], ["N", "2i", 0.3207, 0.7192, 0.4206], ["N", "2i", 0.3836, 0.407, 0.766], ["F", "2i", 0.2898, -0.0042, 0.1265]], "relaxed_in": "r²SCAN+rVV10", "starting_structure": "a measured one from the Crystallography Open Database"}, "ground_state": {"method": "r²SCAN+rVV10", "program": "our DFT code", "energy_above_hull_meV_per_atom": 359, "magnetic_order": "none"}, "notes_on_the_results": {"notes": ["The basins leave out 3% of the cell, where the density is under 0.001 electrons per bohr³.", "The remaining notes are on the crystal's structure and ground state.", "Its volume ends 7% smaller than in the measured structure from which it began. The calculation leaves out thermal and zero-point expansion."]}, "run_times": {"this_property": ["Our DFT code, r²SCAN+rVV10 single point with Bader charges (80 atoms, 72 k-points): 72 s on 16 vCPUs (Intel Xeon)."]}}